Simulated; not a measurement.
{"formula": "Ta4GeB3", "space_group": "P6_3/mmc", "property": "orbital make-up of the electronic states", "method": {"name": "r²SCAN, with Löwdin's projections of the states", "program": "our DFT code", "known_error": "In our tests on 61 crystals, our DFT code and VASP agreed within 0.05 eV on a centre and 1 point on a share nine times in ten, but another choice of orbitals often changes a share by 10 to 60% of itself, and typically moves a centre by 0.1 eV, or by 0.3 for an early metal's d and 0.7 for a metal's p."}, "notes": ["Our DFT code projects the states on free atoms' orbitals, made orthogonal by Löwdin's method, and our own script averages over energy, so counts and shares are approximate.", "A shell's centre is the mean energy of the middle 80% of its filled states, over all its element's atoms, and its marks are the means around their 10% and 90% points. Its count includes its share of the bonds, so a formally empty shell has one too.", "Energies are from the Fermi level, and states are counted down to −17 eV. A shell may have gaps between its marks, so its centre is a mean and needn't be a level. Weight in a distant band can pull a mark far out, and the centre too.", "Densities of states are of both spins, and are converged to about 5%, except beside narrow peaks and in dips. Those at the Fermi level are averaged over about 0.1 eV, so beside a steep edge they take in its tail.", "The rest of the states lies in shells that aren't named, such as most elements' outer s, or in no orbital, as between the atoms. Most metals' empty p shells aren't projected on, so their neighbours' counts and shares take in part of that weight.", "These states are calculated without spin–orbit coupling, which would split Ta 5d."], "structure": {"cell": {"a": 3.263, "c": 23.183}, "sites": [["Ta", "4e", 0, 0, 0.1657], ["Ta", "4f", "1/3", "2/3", 0.0556], ["Ge", "2c", "1/3", "2/3", 0.25], ["B", "2a", 0, 0, 0], ["B", "4f", "1/3", "2/3", 0.6139]], "relaxed_in": "r²SCAN", "starting_structure": "a calculated one from the Open Quantum Materials Database"}, "values": {"filled_shells": {"Ta 5d": {"electrons_per_atom": 3.9, "centre_eV": -3.35, "lower_mark_eV": -7.4, "upper_mark_eV": -1.0}, "Ge 4s": {"electrons_per_atom": 1.4, "centre_eV": -9.12, "lower_mark_eV": -11.2, "upper_mark_eV": -5.2}, "Ge 4p": {"electrons_per_atom": 2.8, "centre_eV": -3.44, "lower_mark_eV": -7.1, "upper_mark_eV": -1.4}, "B 2p": {"electrons_per_atom": 2.5, "centre_eV": -3.35, "lower_mark_eV": -6.1, "upper_mark_eV": -1.7}}, "states_at_the_fermi_level_per_eV_per_atom": 0.31, "mean_states_per_eV_per_atom_in_ranges_from_the_fermi_level": {"−1.5 to 0 eV": 0.27, "−0.3 to 0 eV": 0.28, "0 to 0.3 eV": 0.24, "0 to 1.5 eV": 0.34}, "shares_at_the_fermi_level_percent": {"Ta 5d": 77, "B 2p": 11, "Ge 4p": 9, "the rest": 3}, "states_at_the_fermi_level_per_eV_per_atom_of_its_element": {"Ta 5d": 0.47, "Ge 4s": 0.01, "Ge 4p": 0.22, "B 2p": 0.091}}, "ground_state": {"method": "r²SCAN", "program": "our DFT code", "energy_above_hull_meV_per_atom": 110, "magnetic_order": "none"}, "notes_on_the_results": {"notes": ["Within 1.5 eV of the Fermi level the density of states, per eV and atom and averaged over about 0.1 eV, is highest (0.45) at +0.75 eV. Within 1.5 eV of the Fermi level it is lowest (0.12) at −0.65 eV."]}, "run_times": {"this_property": ["Our DFT code, r²SCAN single point with density of states (16 atoms, 507 k-points, 1,587-point k-mesh for the density of states): 19 s on 16 vCPUs (AMD EPYC)."]}}